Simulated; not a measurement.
{"formula": "Y3AgAl3", "space_group": "C2/m", "property": "magnetic moments under pressure", "method": {"name": "r²SCAN, from cells of slightly less and more volume with the shape and atoms relaxed, at 0 K", "program": "dft", "known_error": "In our tests of r²SCAN on three strongly magnetic metals, the net moment's fall with pressure was within 12% of the measured one in two of them, but three times too small in YFe₂, and in 29 crystals whose d ln m/d ln V was 1 or more, another meta-GGA found no magnetic order in half, and typically differed by a factor of two in the rest."}, "caution": "The crystal's structure or ground state is in some doubt; see the notes after the results.", "values": {"log_moment_slope_with_log_volume": -0.61, "hydrostatic_bulk_modulus_GPa": 71.1}, "structure": {"cell": {"a": 10.969, "b": 4.471, "c": 14.449, "beta": 110.09}, "sites": [["Y", "4i", 0.03, 0, 0.3789], ["Y", "4i", 0.1027, 0, 0.9219], ["Y", "4i", 0.2413, 0, 0.2243], ["Ag", "4i", 0.2533, 0, 0.6021], ["Al", "4i", 0.3703, 0, 0.4575], ["Al", "4i", 0.3919, 0, 0.9245], ["Al", "4i", 0.4636, 0, 0.7673]], "relaxed_in": "r²SCAN", "starting_structure": "a calculated one from the Alexandria database"}, "ground_state": {"method": "r²SCAN", "program": "dft", "energy_above_hull_meV_per_atom": 20, "magnetic_order": "ferromagnetic"}, "notes_on_the_results": {"notes": ["With 2% less and more volume (steps of 0.02 in ln V), and the shape and atoms relaxed, in the same magnetic order, the pressure changes by +1.48 and −1.36 GPa, which is a bulk modulus of 71.1 GPa. Each 1% of volume changes a by 0.31%, b by 0.32% and c by 0.37%, and the angles too.", "The integral of the spin density's size, which is 0.12 μB per atom, changes by +1.17% when squeezed and by −1.28% when stretched, so d ln m/d ln V is −0.61. The net moment changes by +0.011 and −0.012 μB per formula unit.", "The remaining notes are on the crystal's structure and ground state.", "DFT often gives a metal weak moments that the real one lacks, so this one's may not be real."]}, "run_times": {"this_property": ["r²SCAN relaxation in a fixed cell, 7 runs (14 atoms, 288 k-points, spin-polarised): from 48 s (2 steps) to 85 s (4 steps) on 16 vCPUs (AMD EPYC), summing to 8.2 min."]}}